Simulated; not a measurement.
{"subject": "Diffusion of one Ru adatom on Cu(110) under 3% of biaxial tension", "series": ["Adatoms on Cu(110) under 3% of biaxial tension, in which the adatom changes", "Ru adatoms on Cu(110), under strain, in which the biaxial strain changes"], "substrate": "The cell has Cu₈₄ and one adatom, in 10.37 × 11.00 Å at 90°, and is 23.1 Å high. It was cut from the fcc crystal (a = 3.561 Å in r²SCAN+rVV10), with close-packed rows along x, and its lowest 36 atoms are held. The clean slab was relaxed in each semilocal method, also from one random shake, which found nothing lower by over 0.02 eV. No other reconstruction was tried, whatever the real face does.", "method": {"r²SCAN+rVV10": "Plane-wave PAW in the DFT code, with a cutoff of 450 eV (the middle of a smooth one), 3 × 3 k-points centred on Γ, Gaussian smearing of 0.15 eV extrapolated to zero, and a dipole correction. Spin is collinear, with a free moment. Each site and saddle is converged to 0.03 eV/Å on DFT's own forces, and each saddle's DFT curvature along its path is negative or nearly zero, unless a doubt says otherwise. Forces had an SCF tolerance of 1e-6 eV an atom, which is looser than the default. Each energy had the default, and the program's search for lower electronic states.", "PBEsol": "Converged in the same way at its own lattice constant (+0.1%), with a cutoff of 420 eV. Its points began at r²SCAN+rVV10's, and it had no search of its own for other sites or paths.", "RPBE": "Converged in the same way at its own lattice constant (+3.2%), with a cutoff of 420 eV. Its points began at r²SCAN+rVV10's, and it had no search of its own for other sites or paths.", "search": "The learned potential PET-MAD-S v1.6.0 and then PET-OMat-S v1.0.0, corrected to this case's 19 r²SCAN+rVV10 points, proposed the structures. From 7 unlike places it found 1 site and traced 2 paths between sites, and 2 exchanges with one surface atom, of which DFT followed the lowest if it came within about 0.6 eV of the hops. Every energy here is DFT's, but which sites a saddle joins, and the stability of each point in other directions, rest on that corrected potential.", "left_out": "The energies have no zero-point or thermal part, and no spin–orbit coupling. The cell is neutral, and the surface has no defects but those named."}, "known_errors": ["No measurement on a strained, capped, alloyed or partly covered metal was compared. Against 87 measured barriers on flat faces, mostly of metals, r²SCAN+rVV10's median error is 26% (0.08 eV), more often too high than too low, which misses our mark of 20%. Between cases that share an adatom or a substrate and differ by over 0.1 eV, it has the right order in 169 of 186 pairs, with a mean error of 47% of the mean difference. The measurements have errors too, and those of different laboratories sometimes differ severalfold. On the 67 that all three have, the median errors are 25% in r²SCAN+rVV10, 26% in PBEsol and 19% in RPBE.", "Against 26 measured adsorption energies of metal atoms, nearly all on metals, r²SCAN+rVV10's median error is 26% (0.53 eV; always guessing the measured median gives 15%), and it binds too strongly in 21. That misses our mark of 10%.", "A harder search from other starts, begun on another potential, was made for 24 random cases of this sort. It changed none of 31 barriers by over 0.03 eV, and 2 more had a value in only one of the searches. Rearranged structures are only met by chance, and it met one over 0.1 eV below the usual search's lowest in 1 of those cases. In one its lowest site was 1.6 eV (20%) higher.", "In 15 random cases on flat metals, two more layers with a finer k-mesh and more vacuum changed barriers by a mean of 0.01 eV (2% of their mean size) and at most 0.03 eV, and adsorption energies by a mean of 0.04 eV (1% or less of their mean size) and at most 0.14 eV. In 1 case the larger cell gave no barrier. In one more the two cells' lowest sites were unlike structures, 2.8 eV apart.", "In 11 random cases on flat metals, a wider cell changed barriers by a mean of 0.01 eV (3% of their mean size) and at most 0.07 eV, and adsorption energies by a mean of 0.04 eV (1% of their mean size) and at most 0.11 eV. In one more the two cells' lowest sites were unlike structures, 1.1 eV apart."], "meanings": "An adsorption energy is from the clean slab and the free atom, and is negative where the atom binds. A barrier for hopping is the highest saddle on the lowest route that was found from the adatom's lowest site to a copy of it, less that site's energy. A structure counts as rearranged, and not as a site, if an atom of the slab has left its place, or if the adatom lies over 2 Å below where it would touch the slab from above (by covalent radii). In an exchange the adatom takes a surface atom's place, and that atom becomes the adatom. Its barrier also counts from the lowest site.", "doubts": ["Some of these results are doubtful; see the notes after them."], "energies_eV": {"barrier for hopping, in the easiest direction": {"r²SCAN+rVV10": 0.44, "PBEsol": 0.402, "RPBE": 0.365}, "barrier for hopping, in any other direction": {"r²SCAN+rVV10": 1.773, "PBEsol": 1.856, "RPBE": 1.546}, "barrier for exchange with a surface atom": {"r²SCAN+rVV10": 0.431, "PBEsol": 0.356, "RPBE": 0.327}, "adsorption energy": {"r²SCAN+rVV10": -4.45, "PBEsol": -5.09, "RPBE": -3.703}, "adsorption energy in the rearranged structure": {"r²SCAN+rVV10": -4.717}}, "agreement_between_methods": ["The barrier for hopping spans 0.075 eV among these 3 methods, or 19% of their mean size.", "The adsorption energy spans 1.387 eV among these 3 methods, or 31% of their mean size.", "Of the easiest hop and exchange, exchange is lower in PBEsol and RPBE, while the two lie within 0.02 eV in r²SCAN+rVV10.", "They agree on the sign of each energy that more than one of them gives."], "rates_per_second": {"about": "At 25, 100, 250 and 400 °C, for crossing one copy of that saddle from the site that its barrier counts from, by transition-state theory with no tunnelling or recrossing. Every method takes r²SCAN+rVV10's prefactors, which treat the adatom alone, on a held slab, as a quantum harmonic oscillator. The prefactors haven't been checked against measurements, and an error of 0.1 eV in a barrier changes a rate 49-fold at 25 °C and 5.6-fold at 400 °C.", "hopping, in the easiest direction": {"prefactor": "2.4e12, 2.4e12, 2.4e12, 2.4e12 (from vibrations of 2.6, 4.0 and 5.0 THz at the site, and 4.7 and 4.7 THz across the saddle)", "r²SCAN+rVV10": "8.9e4, 2.8e6, 1.4e8, 1.2e9", "PBEsol": "3.9e5, 9.0e6, 3.2e8, 2.4e9", "RPBE": "1.6e6, 2.8e7, 7.4e8, 4.5e9", "fastest_over_slowest": "19, 10, 5.3, 3.6"}, "hopping, in any other direction": {"prefactor": "3.1e12, 3.1e12, 3.1e12, 3.1e12 (from vibrations of 2.6, 4.0 and 5.0 THz at the site, and 4.0 and 4.3 THz across the saddle)", "r²SCAN+rVV10": "3.3e-18, 3.5e-12, 2.6e-5, 1.6e-1", "PBEsol": "1.3e-19, 2.6e-13, 4.1e-6, 3.9e-2", "RPBE": "2.3e-14, 4.1e-9, 3.9e-3, 8.2e0", "fastest_over_slowest": "1.7e5, 1.5e4, 9.7e2, 2.1e2"}, "exchange with a surface atom": {"prefactor": "2.4e12, 2.4e12, 2.4e12, 2.4e12 (assumed to be that for hopping in the easiest direction, so these rates may be tenfold off or more)", "r²SCAN+rVV10": "1.3e5, 3.7e6, 1.7e8, 1.4e9", "PBEsol": "2.3e6, 3.8e7, 9.0e8, 5.2e9", "RPBE": "7.2e6, 9.3e7, 1.7e9, 8.6e9", "fastest_over_slowest": "57, 25, 10, 6"}}, "routes_in_r²SCAN+rVV10": {"barrier for hopping, in the easiest direction": "The route runs along the close-packed rows. On the corrected potential the route has 1 move, of 2.6 Å, and advances by (-2.6, 0.0) Å.", "barrier for hopping, in any other direction": "The route runs across the close-packed rows. On the corrected potential the route has 1 move, of 3.7 Å, and advances by (0.0, -3.7) Å.", "barrier for exchange with a surface atom": "On the corrected potential the Cu atom that is pushed out ends 4.6 Å from where the adatom was, across the close-packed rows."}, "sites_and_saddles_in_r²SCAN+rVV10": {"lowest site": {"place": "a hollow of the trough", "nearest_neighbours_A": "1 Cu at 2.41, 2 Cu at 2.53, 2 Cu at 2.54", "height_over_the_clean_slab's_outermost_atom_A": 1.17, "most_displaced_atom_of_the_slab": "Cu, by 0.16 Å", "adatom's_Bader_charge_e": -0.03, "adatom's_Hirshfeld_moment_muB": 2.27, "cell's_moment_muB": 2.34, "change_in_the_work_function_eV": -0.14, "atoms_around_the_adatom_A": "Ru 0.00 0.00 0.00; Cu -0.02 0.00 -2.41; Cu 1.29 1.86 -1.13; Cu 1.29 -1.86 -1.13; Cu -1.32 1.85 -1.13; Cu -1.32 -1.85 -1.13; Cu 2.57 0.00 -2.21; Cu -2.61 0.00 -2.22"}, "saddle of the hop in the easiest direction": {"energy_over_the_lowest_site_eV": 0.44, "place": "a long bridge, in the trough", "nearest_neighbours_A": "2 Cu at 2.39, 2 Cu at 2.53", "height_over_the_clean_slab's_outermost_atom_A": 1.11, "most_displaced_atom_of_the_slab": "Cu, by 0.29 Å", "adatom's_Bader_charge_e": -0.03, "adatom's_Hirshfeld_moment_muB": 2.29, "cell's_moment_muB": 2.5, "change_in_the_work_function_eV": -0.15, "adatom's_rough_share_of_the_motion_along_the_path": 0.81, "atoms_around_the_adatom_A": "Ru 0.00 0.00 0.00; Cu 0.00 2.12 -1.11; Cu 0.00 -2.12 -1.11; Cu -1.28 0.00 -2.18; Cu 1.28 0.00 -2.18; Cu -2.53 1.82 -1.07; Cu 2.53 1.83 -1.07; Cu -2.53 -1.83 -1.07; Cu 2.53 -1.83 -1.07; Cu 0.00 1.85 -3.49; Cu 0.00 -1.86 -3.49"}, "saddle of the hop in another direction": {"energy_over_the_lowest_site_eV": 1.773, "place": "a short bridge, on a row", "nearest_neighbours_A": "2 Cu at 2.34", "height_over_the_clean_slab's_outermost_atom_A": 1.65, "most_displaced_atom_of_the_slab": "Cu, by 0.30 Å", "adatom's_Bader_charge_e": 0.09, "adatom's_Hirshfeld_moment_muB": 2.66, "cell's_moment_muB": 2.82, "change_in_the_work_function_eV": -0.33, "adatom's_rough_share_of_the_motion_along_the_path": 0.94, "atoms_around_the_adatom_A": "Ru 0.00 0.00 0.00; Cu 1.58 0.01 -1.73; Cu -1.58 0.01 -1.73; Cu 0.00 -1.75 -2.62; Cu 0.00 1.77 -2.62; Cu -1.29 -3.64 -1.64; Cu 1.29 -3.64 -1.64; Cu 1.29 3.66 -1.63; Cu -1.29 3.66 -1.63"}, "saddle of the exchange": {"energy_over_the_lowest_site_eV": 0.431, "nearest_neighbours_A": "2 Cu at 2.41, 1 Cu at 2.49, 1 Cu at 2.56, 1 Cu at 2.66", "height_over_the_clean_slab's_outermost_atom_A": 0.92, "most_displaced_atom_of_the_slab": "Cu, by 0.86 Å", "adatom's_Bader_charge_e": -0.06, "adatom's_Hirshfeld_moment_muB": 2.18, "cell's_moment_muB": 2.43, "change_in_the_work_function_eV": -0.07, "adatom's_rough_share_of_the_motion_along_the_path": 0.42, "atoms_around_the_adatom_A": "Ru 0.00 0.00 0.00; Cu 0.99 0.39 -2.16; Cu -0.41 -2.30 -0.60; Cu -0.38 2.29 -0.90; Cu -1.62 0.34 -1.95; Cu 2.06 -1.45 -0.87; Cu 2.18 2.12 -0.88; Cu -2.83 -1.53 -0.88; Cu -0.35 -1.54 -3.18; Cu -2.93 2.18 -0.90; Cu -0.35 2.20 -3.31; Cu 3.54 0.31 -1.99; Cu 1.04 -3.41 -2.09"}, "end of the exchange": {"nearest_neighbours_A": "1 Cu at 2.48, 1 Cu at 2.52, 1 Cu at 2.54, 1 Cu at 2.56, 1 Cu at 2.58, 1 Cu at 2.59, 1 Cu at 2.61, 1 Cu at 2.62", "height_over_the_clean_slab's_outermost_atom_A": 0.09, "most_displaced_atom_of_the_slab": "Cu, by 2.60 Å, with its neighbours 1 Cu at 2.34, 1 Cu at 2.45, 1 Cu at 2.47, 1 Cu at 2.51, 1 Ru at 2.52 Å", "place": "in the place of the atom that it pushed out", "adatom's_Bader_charge_e": -0.09, "adatom's_Hirshfeld_moment_muB": 1.73, "cell's_moment_muB": 2.08, "change_in_the_work_function_eV": -0.02, "atoms_around_the_adatom_A": "Ru 0.00 0.00 0.00; Cu 0.04 0.06 -2.48; Cu -1.41 -1.81 1.04; Cu 1.34 -1.81 -1.17; Cu -1.28 1.89 -1.16; Cu -1.30 -1.81 -1.30; Cu 1.32 1.90 -1.16; Cu -2.61 0.06 -0.04; Cu 2.62 0.05 -0.08; Cu -2.58 0.06 -2.46; Cu 2.62 0.05 -2.46; Cu -0.02 -3.60 -0.05; Cu 0.02 3.72 -0.08"}}, "clean_surface": {"work_function_eV": {"r²SCAN+rVV10": 4.5, "PBEsol": 4.54, "RPBE": 4.24}, "top_layer's_d_band_centre_from_the_Fermi_level_eV": {"r²SCAN+rVV10": {"Cu": -2.35}}}, "free_atom": {"moment_muB": {"r²SCAN+rVV10": 4.0, "PBEsol": 4.0, "RPBE": 4.0}}, "notes_on_the_results": {"doubts": ["The search met a structure in which the atom has gone beneath the surface, or displaced or reacted with its atoms, and which is 0.27 eV lower in r²SCAN+rVV10. So any barriers are those of a metastable adatom. In r²SCAN+rVV10 that structure is the exchange's end."]}, "run_times": ["r²SCAN+rVV10 relaxation of a bulk metal in the DFT code (1 atoms): 8 s on 8 vCPUs (AMD EPYC).", "r²SCAN+rVV10 relaxation of a clean slab (84 atoms): 434 s on 16 vCPUs (AMD EPYC).", "search for sites and paths on the learned potential PET-MAD-S v1.6.0 (85 atoms): 275 s on 8 vCPUs (AMD EPYC).", "r²SCAN+rVV10 single points that steer the search in the DFT code, 4 runs (85 atoms): 107 to 478 s each on 16 vCPUs (AMD EPYC, Intel Xeon).", "search for sites and paths on the learned potential PET-OMat-S v1.0.0, corrected to the DFT points so far, 2 runs (85 atoms): 234 to 346 s each on 8 vCPUs (AMD EPYC, Intel Xeon).", "r²SCAN+rVV10 points that settle a minimum, and its search for lower states, in the DFT code, 2 runs (85 atoms): 611 to 771 s each on 16 vCPUs (AMD EPYC 9755, Intel Xeon 6975P-C).", "r²SCAN+rVV10 points that settle a saddle, and its search for lower states, in the DFT code, 3 runs (85 atoms): 977 to 2,000 s each on 16 vCPUs (Intel Xeon).", "r²SCAN+rVV10 single point of a clean slab, with the search for lower states, in the DFT code (84 atoms): 837 s on 16 vCPUs (AMD EPYC).", "r²SCAN+rVV10 states of a free atom in the DFT code (1 atoms): 40 s on 8 vCPUs (AMD EPYC).", "r²SCAN+rVV10 single points for the adatom's vibrations in the DFT code, 3 runs (85 atoms): 831 to 1,032 s each on 16 vCPUs (AMD EPYC, Intel Xeon, Intel Xeon 6975P-C).", "PBEsol relaxation of a bulk metal in the DFT code (1 atoms): 7 s on 8 vCPUs (AMD EPYC).", "PBEsol relaxation of a clean slab, 2 runs (84 atoms): 41 to 439 s each on 16 vCPUs (AMD EPYC).", "PBEsol single point of a clean slab, with the search for lower states, in the DFT code (84 atoms): 490 s on 16 vCPUs (AMD EPYC).", "PBEsol states of a free atom in the DFT code (1 atoms): 14 s on 8 vCPUs (AMD EPYC).", "PBEsol points that settle a minimum, and its search for lower states, in the DFT code (85 atoms): 639 s on 16 vCPUs (AMD EPYC 9755).", "PBEsol points that settle a saddle, and its search for lower states, in the DFT code, 3 runs (85 atoms): 463 to 1,059 s each on 16 vCPUs (AMD EPYC, Intel Xeon).", "RPBE relaxation of a bulk metal in the DFT code (1 atoms): 6 s on 8 vCPUs (AMD EPYC).", "RPBE relaxation of a clean slab, 2 runs (84 atoms): 35 to 494 s each on 16 vCPUs (AMD EPYC).", "RPBE single point of a clean slab, with the search for lower states, in the DFT code (84 atoms): 509 s on 16 vCPUs (AMD EPYC).", "RPBE states of a free atom in the DFT code (1 atoms): 16 s on 8 vCPUs (AMD EPYC).", "RPBE points that settle a minimum, and its search for lower states, in the DFT code (85 atoms): 810 s on 16 vCPUs (Intel Xeon).", "RPBE points that settle a saddle, and its search for lower states, in the DFT code, 3 runs (85 atoms): 531 to 1,314 s each on 16 vCPUs (AMD EPYC, Intel Xeon, Intel Xeon 6975P-C)."]}